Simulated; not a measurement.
{"series": "The ions of SiH₄₋ₙ(OH)ₙ, in the gas", "what_changes": "the number of H ligands that OH replaces, n", "about": "These values are gathered from the members' own records, and the series may have further members that aren't given here. A pair of members is compared in the methods that have both. The methods disagree on it if two put it in opposite orders, each by more than any stated margin, and it's otherwise too close to tell if one is within that margin. Signs are counted likewise. A percentage is null where the mean size is within the margin. Agreement between methods doesn't show that they're right.", "quantities": [{"quantity": "the vertical ionisation energy, in eV", "methods_and_checks": ["Single points in PySCF, in a triple-zeta basis with diffuse functions (quadruple zeta for CCSD(T)), on ωB97X-D3(BJ) structures, with a shared spin–orbit shift and, unless the value is vertical, zero-point energy. A member may never have been made. The check that follows covers only the members that are marked as within it. On 58 measured vertical ionisation energies of main-group molecules (all closed-shell, and mostly halides, hydrides and organics), ωB97M-V is off by a mean of 0.14 eV (1.3%), which passes the limit of 3% that was set beforehand, as do its trends."], "members": [{"member": "SiH4", "note": "It's within the check.", "ωB97M-V": 12.59, "PBE0-D3(BJ)": 12.42, "r²SCAN-D4": 12.29, "B2GP-PLYP-D3(BJ)": 12.68, "CCSD(T)": 12.81}, {"member": "SiH3(OH)", "ωB97M-V": 11.46, "PBE0-D3(BJ)": 11.24, "r²SCAN-D4": 11.07, "B2GP-PLYP-D3(BJ)": 11.65, "CCSD(T)": 11.69}, {"member": "SiH2(OH)2", "ωB97M-V": 11.59, "PBE0-D3(BJ)": 11.32, "r²SCAN-D4": 11.04, "B2GP-PLYP-D3(BJ)": 11.67, "CCSD(T)": 11.9}, {"member": "SiH(OH)3", "note": "ωB97M-V is 0.36 eV from CCSD(T) for this value, so the main value is unsure.", "ωB97M-V": 11.76, "PBE0-D3(BJ)": 11.42, "r²SCAN-D4": 11.07, "B2GP-PLYP-D3(BJ)": 11.9, "CCSD(T)": 12.11}, {"member": "Si(OH)4", "note": "ωB97M-V is 0.36 eV from CCSD(T) for this value, so the main value is unsure.", "ωB97M-V": 11.82, "PBE0-D3(BJ)": 11.38, "r²SCAN-D4": 10.93, "B2GP-PLYP-D3(BJ)": 11.8, "CCSD(T)": 12.19}], "agreement": {"margin": 0.05, "all methods": {"on_each_member's_sign": {"agree": 5, "disagree": 0}, "on_each_pair's_order": {"agree": 4, "disagree": 3, "too_close_to_tell": 3}}, "PBE0-D3(BJ) against ωB97M-V": {"on_each_member's_sign": {"agree": 5, "disagree": 0}, "on_each_pair's_order": {"agree": 9, "disagree": 0, "too_close_to_tell": 1}, "mean_difference": -0.288, "mean_absolute_difference_as_percent_of_the_mean_size": 2.4, "mean_absolute_difference_in_changes_between_members_as_percent_of_their_mean_size": 26.5}, "r²SCAN-D4 against ωB97M-V": {"on_each_member's_sign": {"agree": 5, "disagree": 0}, "on_each_pair's_order": {"agree": 4, "disagree": 3, "too_close_to_tell": 3}, "mean_difference": -0.564, "mean_absolute_difference_as_percent_of_the_mean_size": 4.8, "mean_absolute_difference_in_changes_between_members_as_percent_of_their_mean_size": 59.4}, "B2GP-PLYP-D3(BJ) against ωB97M-V": {"on_each_member's_sign": {"agree": 5, "disagree": 0}, "on_each_pair's_order": {"agree": 8, "disagree": 1, "too_close_to_tell": 1}, "mean_difference": 0.096, "mean_absolute_difference_as_percent_of_the_mean_size": 0.9, "mean_absolute_difference_in_changes_between_members_as_percent_of_their_mean_size": 19.3}, "CCSD(T) against ωB97M-V": {"on_each_member's_sign": {"agree": 5, "disagree": 0}, "on_each_pair's_order": {"agree": 10, "disagree": 0}, "mean_difference": 0.296, "mean_absolute_difference_as_percent_of_the_mean_size": 2.5, "mean_absolute_difference_in_changes_between_members_as_percent_of_their_mean_size": 16.9}}}, {"quantity": "the adiabatic ionisation energy, in eV", "methods_and_checks": ["Single points in PySCF, in a triple-zeta basis with diffuse functions (quadruple zeta for CCSD(T)), on ωB97X-D3(BJ) structures, with a shared spin–orbit shift and, unless the value is vertical, zero-point energy. A member may never have been made. Each ion has the lowest form that any start reached. Other isomers weren't searched for, and may lie lower. The check that follows covers only the members that are marked as within it. On 34 measured adiabatic ionisation energies of main-group molecules (mostly small hydrides, halides and alkyls, and none of Ga, In, Sn or Zn), ωB97M-V is off by a mean of 0.16 eV (1.6%), which passes the limit of 3% that was set beforehand, as do its trends."], "members": [{"member": "SiH4", "note": "SiH4⁺ has 1 new H–H contact at a bonding distance (0.79 Å). So this value isn't comparable with an intact ion's.", "ωB97M-V": 10.89, "PBE0-D3(BJ)": 10.78, "r²SCAN-D4": 10.77, "B2GP-PLYP-D3(BJ)": 10.85, "CCSD(T)": 10.97}, {"member": "SiH3(OH)", "ωB97M-V": 10.83, "PBE0-D3(BJ)": 10.68, "r²SCAN-D4": 10.59, "B2GP-PLYP-D3(BJ)": 10.83, "CCSD(T)": 10.97}, {"member": "SiH2(OH)2", "ωB97M-V": 10.56, "PBE0-D3(BJ)": 10.38, "r²SCAN-D4": 10.23, "B2GP-PLYP-D3(BJ)": 10.55, "CCSD(T)": 10.73}, {"member": "SiH(OH)3", "ωB97M-V": 10.63, "PBE0-D3(BJ)": 10.43, "r²SCAN-D4": 10.33, "B2GP-PLYP-D3(BJ)": 10.55, "CCSD(T)": 10.71}, {"member": "Si(OH)4", "ωB97M-V": 10.94, "PBE0-D3(BJ)": 10.71, "r²SCAN-D4": 10.52, "B2GP-PLYP-D3(BJ)": 11.01, "CCSD(T)": 11.19}], "agreement": {"margin": 0.05, "all methods": {"on_each_member's_sign": {"agree": 5, "disagree": 0}, "on_each_pair's_order": {"agree": 6, "disagree": 2, "too_close_to_tell": 2}}, "PBE0-D3(BJ) against ωB97M-V": {"on_each_member's_sign": {"agree": 5, "disagree": 0}, "on_each_pair's_order": {"agree": 7, "disagree": 0, "too_close_to_tell": 3}, "mean_difference": -0.174, "mean_absolute_difference_as_percent_of_the_mean_size": 1.6, "mean_absolute_difference_in_changes_between_members_as_percent_of_their_mean_size": 28.4}, "r²SCAN-D4 against ωB97M-V": {"on_each_member's_sign": {"agree": 5, "disagree": 0}, "on_each_pair's_order": {"agree": 8, "disagree": 1, "too_close_to_tell": 1}, "mean_difference": -0.282, "mean_absolute_difference_as_percent_of_the_mean_size": 2.6, "mean_absolute_difference_in_changes_between_members_as_percent_of_their_mean_size": 67.6}, "B2GP-PLYP-D3(BJ) against ωB97M-V": {"on_each_member's_sign": {"agree": 5, "disagree": 0}, "on_each_pair's_order": {"agree": 7, "disagree": 0, "too_close_to_tell": 3}, "mean_difference": -0.012, "mean_absolute_difference_as_percent_of_the_mean_size": 0.4, "mean_absolute_difference_in_changes_between_members_as_percent_of_their_mean_size": 33.3}, "CCSD(T) against ωB97M-V": {"on_each_member's_sign": {"agree": 5, "disagree": 0}, "on_each_pair's_order": {"agree": 7, "disagree": 0, "too_close_to_tell": 3}, "mean_difference": 0.144, "mean_absolute_difference_as_percent_of_the_mean_size": 1.3, "mean_absolute_difference_in_changes_between_members_as_percent_of_their_mean_size": 42.2}}}, {"quantity": "the peak of the total cross section for ionisation by electrons, in Å²", "methods_and_checks": ["The binary-encounter-Bethe (BEB) model, on PySCF's Hartree–Fock orbitals with its threshold moved to DFT's ionisation energy, or on G₀W₀'s levels from ωB97X-D3(BJ). Both have core potentials beyond Ne. On 13 measured peak cross sections of main-group molecules (etchants, CO2 and halides of Si, Ga, Ge and Sn), BEB on Hartree–Fock's levels is off by a mean of 1.54 Å² (20.6%), and it misses the limits that were set beforehand (20% in values, 50% in their differences, and 85% of those with the right sign). On those 13, BEB on G₀W₀'s levels is off by 22.7%, and misses the limits too. On 7 more (alcohols, oxides of nitrogen and C2H2), which are too few to judge, the two are off by 12.5% and 20.6%, or 16.1% and 19.5% with a rough value for SiMe4."], "members": [{"member": "SiH4", "BEB on Hartree–Fock's levels": 5.17, "BEB on G₀W₀'s levels": 5.05}, {"member": "SiH3(OH)", "BEB on Hartree–Fock's levels": 5.76, "BEB on G₀W₀'s levels": 6.11}, {"member": "SiH2(OH)2", "BEB on Hartree–Fock's levels": 6.77, "BEB on G₀W₀'s levels": 7.46}, {"member": "SiH(OH)3", "BEB on Hartree–Fock's levels": 7.88, "BEB on G₀W₀'s levels": 8.86}, {"member": "Si(OH)4", "BEB on Hartree–Fock's levels": 9.26, "BEB on G₀W₀'s levels": 10.3}], "agreement": {"BEB on G₀W₀'s levels against BEB on Hartree–Fock's levels": {"on_each_member's_sign": {"agree": 5, "disagree": 0}, "on_each_pair's_order": {"agree": 10, "disagree": 0}, "mean_difference": 0.588, "mean_absolute_difference_as_percent_of_the_mean_size": 9.1, "mean_absolute_difference_in_changes_between_members_as_percent_of_their_mean_size": 28.6}}}, {"quantity": "the mean static electronic polarisability, in Å³", "methods_and_checks": ["ωB97M-V without its VV10 term, in PySCF, with all electrons in x2c-TZVPPall and diffuse functions. The polarisability is the electronic part alone, from the dipole in small static fields. The check that follows covers only the members that are marked as within it. On 16 measured polarisabilities (of hydrides, halides, three metallocenes and OsO4), ωB97M-V is off by a mean of 0.31 Å³ (3.6%), which passes the limit of 6% that was set beforehand, as do its trends."], "members": [{"member": "SiH4", "note": "It's within the check.", "ωB97M-V": 4.61}, {"member": "SiH3(OH)", "ωB97M-V": 4.88}, {"member": "SiH2(OH)2", "ωB97M-V": 5.22}, {"member": "SiH(OH)3", "ωB97M-V": 5.58}, {"member": "Si(OH)4", "ωB97M-V": 5.89}]}]}